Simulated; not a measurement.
{"formula": "CaYCuSi3", "space_group": "Fmmm", "property": "orbital make-up of the electronic states", "method": {"name": "r²SCAN, with Löwdin's projections of the states", "program": "our DFT code", "known_error": "In our tests on 61 crystals, our DFT code and VASP agreed within 0.05 eV on a centre and 1 point on a share nine times in ten, but another choice of orbitals often changes a share by 10 to 60% of itself, and typically moves a centre by 0.1 eV, or by 0.3 for an early metal's d and 0.7 for a metal's p."}, "notes": ["Our DFT code projects the states on free atoms' orbitals, made orthogonal by Löwdin's method, and our own script averages over energy, so counts and shares are approximate.", "A shell's centre is the mean energy of the middle 80% of its filled states, over all its element's atoms, and its marks are the means around their 10% and 90% points. Its count includes its share of the bonds, so a formally empty shell has one too.", "Energies are from the Fermi level, and states are counted down to −12 eV, or −17 for Y 4d and Si 3p. A shell may have gaps between its marks, so its centre is a mean and needn't be a level. Weight in a distant band can pull a mark far out, and the centre too.", "Densities of states are of both spins, and are converged to about 5%, except beside narrow peaks and in dips. Those at the Fermi level are averaged over about 0.1 eV, so beside a steep edge they take in its tail.", "The rest of the states lies in shells that aren't named, such as most elements' outer s, or in no orbital, as between the atoms. Most metals' empty p shells aren't projected on, so their neighbours' counts and shares take in part of that weight.", "The empty d shell of Ca is projected on for the shares, and not for the counts.", "The d shells of Ca and Y are wide enough to take in part of the neighbours' states, so their weight in the filled states and at the Fermi level can be too high."], "structure": {"cell": {"a": 7.98, "b": 8.337, "c": 13.916}, "sites": [["Ca", "8f", 0.25, 0.25, 0.25], ["Y", "8h", 0, 0.2429, 0], ["Cu", "8i", 0, 0, 0.3331], ["Si", "8i", 0, 0, 0.1673], ["Si", "16n", 0.2438, 0, 0.4164]], "relaxed_in": "r²SCAN", "starting_structure": "a calculated one from the Open Quantum Materials Database"}, "values": {"filled_shells": {"Y 4d": {"electrons_per_atom": 2.2, "centre_eV": -2.62, "lower_mark_eV": -8.2, "upper_mark_eV": -0.3}, "Cu 3d": {"electrons_per_atom": 9.7, "centre_eV": -3.89, "lower_mark_eV": -4.7, "upper_mark_eV": -2.9}, "Si 3p": {"electrons_per_atom": 3.3, "centre_eV": -3.48, "lower_mark_eV": -7.3, "upper_mark_eV": -1.2}}, "states_at_the_fermi_level_per_eV_per_atom": 0.38, "mean_states_per_eV_per_atom_in_ranges_from_the_fermi_level": {"−1.5 to 0 eV": 0.33, "−0.3 to 0 eV": 0.34, "0 to 0.3 eV": 0.35, "0 to 1.5 eV": 0.31}, "shares_at_the_fermi_level_percent": {"Y 4d": 37, "Ca 3d": 22, "Si 3p": 22, "Cu 3d": 3, "the rest": 15}, "states_at_the_fermi_level_per_eV_per_atom_of_its_element": {"Ca 3d": 0.51, "Y 4d": 0.86, "Cu 3d": 0.073, "Si 3p": 0.17}}, "ground_state": {"method": "r²SCAN", "program": "our DFT code", "energy_above_hull_meV_per_atom": 18, "magnetic_order": "none"}, "notes_on_the_results": {"notes": ["Within 1.5 eV of the Fermi level the density of states, per eV and atom and averaged over about 0.1 eV, is highest (0.53) at the upper end of that range. Within 1.5 eV of the Fermi level it is lowest (0.20) at −0.65 eV."]}, "run_times": {"this_property": ["Our DFT code, r²SCAN single point with density of states, 2 runs (12 atoms, 7×7×7 k-mesh, 13×13×13 k-mesh for the density of states): 36 to 39 s each on 16 vCPUs (AMD EPYC).", "Of these, the runs added for the analysis of the shells (methods run: r²SCAN) used 9.6 vCPU-minutes.", "Of these, the runs added for the analysis of the Fermi level (methods run: r²SCAN) used 10 vCPU-minutes.", "A calculation may also rest on runs that weren't added for it."]}}